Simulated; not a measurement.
{"formula": "Cs3AgMn2Br9", "space_group": "P-3m1", "property": "magnetic ordering temperature, exchange couplings and magnons", "method": {"name": "r²SCAN linear response, with a classical Monte Carlo", "program": "The DFT code and UppASD 6.0.2"}, "notes": ["The spins are turned slightly, with all the electrons free to relax, and the energy is mapped on E = −Σ J e·e over pairs of unit vectors, so a positive J favours parallel spins.", "The response leaves out the U with which the crystal was relaxed.", "The Curie–Weiss temperature is much rougher than an ordering temperature, and can have the wrong sign where couplings compete.", "A coupling's neighbours are the number of such pairs that an atom of its first site has, on average.", "The remaining notes are on the crystal's structure and ground state.", "r²SCAN+U+rVV10 can choose the wrong magnetic order, or give one to a crystal that really has none."], "caution": "Some of these results are doubtful; see the notes after them.", "structure": {"cell": {"a": 7.582, "c": 9.299}, "sites": [["Cs", "1a", 0, 0, 0], ["Cs", "2d", "1/3", "2/3", 0.3368], ["Ag", "1b", 0, 0, 0.5], ["Mn", "2d", "1/3", "2/3", 0.8319], ["Br", "3e", 0.5, 0, 0], ["Br", "6i", 0.1701, 0.8299, 0.6727]], "relaxed_in": "r²SCAN+U+rVV10 (U = 1.7 eV on Mn)", "starting_structure": "a calculated one from the Alexandria database"}, "values": {"curie_temperature_K": 321, "mean_field_temperature_K": 402, "curie_weiss_temperature_K": 402, "model_keeps_the_order": true, "magnon_bandwidth_meV": 68, "spin_wave_stiffness_meV_Å2": 386, "exchange_stiffness_pJ_per_m": 3.0, "mean_spins_with_what_they_induce_μB": {"Mn": 4.5}, "chief_couplings": [{"pair": "Mn–Mn", "distance_Å": 5.38, "neighbours": 3, "J_meV": 13.8}, {"pair": "Mn–Mn", "distance_Å": 7.58, "neighbours": 3, "J_meV": 7.6}, {"pair": "Mn–Mn", "distance_Å": 7.58, "neighbours": 6, "J_meV": 4.5}, {"pair": "Mn–Mn", "distance_Å": 10.71, "neighbours": 3, "J_meV": 4.9}, {"pair": "Mn–Mn", "distance_Å": 12.0, "neighbours": 6, "J_meV": -0.5}, {"pair": "Mn–Mn", "distance_Å": 12.0, "neighbours": 12, "J_meV": 0.0}]}, "ground_state": {"method": "r²SCAN+U+rVV10", "program": "dft", "energy_above_hull_meV_per_atom": 19, "magnetic_order": "ferromagnetic"}, "notes_on_the_results": {"notes": ["An oxide or a halide without a gap is often a false metal, whose couplings can be far from the real crystal's.", "In this calculation it is a metal.", "All of one atom's couplings add up to: Mn +104 meV. The model fades them out between 12 and 24 Å, and each sum is of the faded ones, though the chief couplings are given whole.", "In the model this order is stable against every small turn, so no spiral, canting or other order lies lower.", "The magnons are from linear spin-wave theory without anisotropy. The higher magnons would be broadened by the electrons' spin flips.", "The response is on a k-mesh of 243 points, with a smearing of 0.1 eV.", "A metal's distant couplings converge slowly. In our test on 142 metals of up to 16 atoms, by the force theorem, a k-mesh 1.5 times as fine, with the couplings faded out by 36 Å, changed the mean-field temperature by a median 1%. It changed those stiffnesses and magnon speeds that we would give as values by a median 3%, and one in ten by over 14%, and it reversed the order's stability against small turns in 9 of the metals.", "The remaining notes are on the crystal's structure and ground state.", "The ground state's Fermi level lies about 0.5 eV below a gap of about 1.8 eV, with 1 hole between them for every 15 atoms.", "The crystal comes out as a metal with its U, which suits insulators: a U favours moments, and an order of charges or orbitals that would open a gap can be missed."]}, "run_times": {"this_property": ["r²SCAN single point (15 atoms, 36 k-points, spin-polarised, light settings): 42 s on 4 vCPUs (Intel Xeon).", "r²SCAN single point with exchange couplings (15 atoms, 243 k-points, spin-polarised): 8.6 min on 4 vCPUs (Intel Xeon).", "UppASD, classical Heisenberg Monte Carlo temperature scan with the model's ground state and spin waves (2 spins and 262 couplings per cell, supercells of some thousands of spins): 3.0 min on 2 vCPUs (AMD EPYC).", "Together these used 43 vCPU-minutes."]}}